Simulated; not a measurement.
{"formula": "Ti6PdPt", "space_group": "Pm-3", "property": "magnetic ground state among collinear orders", "method": {"name": "r²SCAN", "program": "dft", "known_error": "On metals with no moment on V to Ni or in an f shell in our tests, it told rightly whether a magnet has a net moment or is an antiferromagnet in 4 of 7, gave moments to 7 of 18 that have no magnetic order, and made weak magnets' moments several times too large. Its competing phases and elements may have used any of our builds. Put on one zero, their energies agreed within 0.13 meV per atom in nine of ten, but about one magnetic run in fifty ended in another state."}, "notes": ["The moments are spins alone, and a site's is that within a sphere whose radius is about 0.4 of its atom's shortest bond.", "The values with spin–orbit coupling rest on a further run, with no atom moved and the spins started along c. All the others leave it out.", "The polarisation is averaged over about 0.1 eV."], "caution": "Some of these results are doubtful; see the notes after them.", "structure": {"cell": {"a": 5.044}, "sites": [["Ti", "6f", 0.2507, 0, 0.5], ["Pd", "1a", 0, 0, 0], ["Pt", "1b", 0.5, 0.5, 0.5]], "relaxed_in": "r²SCAN", "starting_structure": "a calculated one from the Open Quantum Materials Database"}, "values": {"magnetic_order": "ferrimagnetic", "kind_of_order_is_decided_in_this_method": false, "net_moment_μB_per_formula_unit": 1.0, "magnetisation_T": 0.091, "site_moments_μB": {"Ti": [0.4, -0.43]}, "spin_polarisation_at_fermi_level_percent": 1, "with_spin_orbit": {"sizes_of_spin_moments_μB": {"Ti": 0.4}, "net_spin_moment_μB_per_formula_unit": 1.04}, "without_it_on_the_same_k_points": {"sizes_of_spin_moments_μB": {"Ti": 0.41}, "net_spin_moment_μB_per_formula_unit": 1.05}, "list_of_orders": [{"order": "the ground state's order (spins opposed in none of the Ti–Ti pairs at 2.50 Å, none at 2.54 Å and 2/3 at 3.08 Å)", "energy_meV_per_magnetic_atom": -10.5}, {"order": "spins opposed in none of the Ti–Ti pairs at 2.50 Å, none at 2.54 Å and all at 3.08 Å (0.4 μB on only 2/3 of the Ti)", "energy_meV_per_magnetic_atom": -8.3}, {"order": "spins opposed in all of the Ti–Ti pairs at 2.50 Å, none at 2.54 Å and half at 3.08 Å (0.3 μB on Ti)", "energy_meV_per_magnetic_atom": -7.2}, {"order": "spins opposed in none of the Ti–Ti pairs at 2.50 Å, all at 2.54 Å and half at 3.08 Å (0.3 μB on Ti)", "energy_meV_per_magnetic_atom": -7.0}, {"order": "parallel spins (0.1 μB on Ti)", "energy_meV_per_magnetic_atom": 0}]}, "ground_state": {"method": "r²SCAN", "program": "dft", "energy_above_hull_meV_per_atom": 2}, "notes_on_the_results": {"notes": ["By their coarse meshes of k-points, the list's energies can be several meV off.", "The magnetic order is undecided, since the lowest states are too close to rank with confidence. One of them has opposed spins and no net moment, and the values are for another. Spins are parallel out to 2.52 Å, and opposed in 2/3 of the Ti–Ti pairs at 3.09 Å. DFT often gives a metal weak moments that the real one lacks, so this one's may not be real.", "This is the lowest state found from ten collinear starts. The list's distances and energies, per Ti, are from rougher runs with fewer k-points, on the structure relaxed from parallel spins. With the two compared states relaxed and with the full k-points, this state lies 7.3 meV per Ti below parallel spins. The list leaves out further states, from −3.0 up."]}}